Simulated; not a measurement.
{"formula": "Ba3Zn2Sn7", "space_group": "Cmmm", "property": "orbital make-up of the electronic states", "method": {"name": "r²SCAN, with Löwdin's projections of the states", "program": "our DFT code", "known_error": "In our tests on 61 crystals, our DFT code and VASP agreed within 0.05 eV on a centre and 1 point on a share nine times in ten, but another choice of orbitals often changes a share by 10 to 60% of itself, and typically moves a centre by 0.1 eV, or by 0.3 for an early metal's d and 0.7 for a metal's p."}, "notes": ["Our DFT code projects the states on free atoms' orbitals, made orthogonal by Löwdin's method, and our own script averages over energy, so counts and shares are approximate.", "A shell's centre is the mean energy of the middle 80% of its filled states, over all its element's atoms, and its marks are the means around their 10% and 90% points. Its count includes its share of the bonds, so a formally empty shell has one too.", "In our tests against measurement (in arXiv:1505.05245 and arXiv:2007.11150), r²SCAN put the d states of Zn and Cd 1.6 to 3.2 eV too high.", "Energies are from the Fermi level, and states are counted down to −17 eV. A shell may have gaps between its marks, so its centre is a mean and needn't be a level. Weight in a distant band can pull a mark far out, and the centre too.", "Densities of states are of both spins, and are converged to about 5%, except beside narrow peaks and in dips. Those at the Fermi level are averaged over about 0.1 eV, so beside a steep edge they take in its tail.", "The rest of the states lies in shells that aren't named, such as most elements' outer s, or in no orbital, as between the atoms. Most metals' empty p shells aren't projected on, so their neighbours' counts and shares take in part of that weight.", "The empty d shell of Ba is projected on for the shares, and not for the counts.", "The d shell of Ba is wide enough to take in part of the neighbours' states, so its weight at the Fermi level can be too high.", "These states are calculated without spin–orbit coupling, which would split Ba 5p and Sn 5p.", "The remaining notes are on the crystal's structure and ground state.", "r²SCAN puts grey tin, the reference for Sn, about 0.1 eV per atom too far below white tin, the metal (against the real difference in Mehl et al., arXiv:2010.07168). So a metal's formation energy can be about 0.1 eV too high for each Sn atom, as our fit to measured intermetallics also finds, with a wide scatter. That changes its energy above the hull only where elemental Sn is a competing phase."], "structure": {"cell": {"a": 4.822, "b": 29.668, "c": 4.997}, "sites": [["Ba", "2a", 0, 0, 0], ["Ba", "4j", 0, 0.3183, 0.5], ["Zn", "4i", 0, 0.133, 0], ["Sn", "2c", 0.5, 0, 0.5], ["Sn", "4i", 0, 0.2233, 0], ["Sn", "4i", 0, 0.4135, 0], ["Sn", "4j", 0, 0.0854, 0.5]], "relaxed_in": "r²SCAN", "starting_structure": "a calculated one from the Alexandria database"}, "values": {"filled_shells": {"Ba 5p": {"electrons_per_atom": 6.0, "centre_eV": -13.85, "lower_mark_eV": -14.0, "upper_mark_eV": -13.2}, "Zn 3d": {"electrons_per_atom": 10.0, "centre_eV": -7.75, "lower_mark_eV": -8.0, "upper_mark_eV": -7.4}, "Sn 5s": {"electrons_per_atom": 1.7, "centre_eV": -7.12, "lower_mark_eV": -9.2, "upper_mark_eV": -3.0}, "Sn 5p": {"electrons_per_atom": 3.1, "centre_eV": -2.41, "lower_mark_eV": -6.8, "upper_mark_eV": -0.6}}, "states_at_the_fermi_level_per_eV_per_atom": 0.36, "mean_states_per_eV_per_atom_in_ranges_from_the_fermi_level": {"−1.5 to 0 eV": 0.49, "−0.3 to 0 eV": 0.33, "0 to 0.3 eV": 0.38, "0 to 1.5 eV": 0.47}, "shares_at_the_fermi_level_percent": {"Sn 5p": 63, "Ba 5d": 23, "Sn 5s": 7, "Zn 3d": 1, "the rest": 6}, "states_at_the_fermi_level_per_eV_per_atom_of_its_element": {"Ba 5d": 0.33, "Zn 3d": 0.013, "Sn 5s": 0.045, "Sn 5p": 0.39}}, "ground_state": {"method": "r²SCAN", "program": "our DFT code", "energy_above_hull_meV_per_atom": 95, "magnetic_order": "none"}, "notes_on_the_results": {"notes": ["Within 1.5 eV of the Fermi level the density of states, per eV and atom and averaged over about 0.1 eV, is highest (0.67) at −1.35 eV. Within 1.5 eV of the Fermi level it is lowest (0.32) at −0.10 eV."]}, "run_times": {"this_property": ["Our DFT code, r²SCAN single point with density of states, 2 runs (12 atoms, 448 k-points, 2,548-point k-mesh for the density of states): 70 s to 2.2 min each on 16 vCPUs.", "Of these, the runs added for the analysis of the shells (methods run: r²SCAN) used 19 vCPU-minutes.", "Of these, the runs added for the analysis of the Fermi level (methods run: r²SCAN) used 35 vCPU-minutes.", "A calculation may also rest on runs that weren't added for it."]}}